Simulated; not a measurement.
{"formula": "TeCl", "space_group": "C2/m", "property": "refractive index and optical absorption", "method": {"name": "r²SCAN+rVV10 by independent particles, moved to HSE06's gap, without excitons, local fields, phonons or spin–orbit coupling", "program": "dft", "known_error": "In our tests on 54 crystals with direct gaps over 1.2 eV, it missed the refractive index measured below the gap by 3% on average, while Abbe numbers were about a quarter too high, and absorption near the edge was often only half the measured."}, "notes": ["Local fields would lower the index and the absorption most for light polarised perpendicular to its chains. If p, d or f levels of Te form a band edge, spin–orbit coupling mixes them, which can brighten a weak or forbidden transition, though not one that parity forbids, and can shrink the spread between polarisations.", "The onsets share the error of HSE06's gap. In our tests on 150 semiconductors to which it gave 1 to 4 eV, HSE06 missed the measured gap by 0.3 eV on average, and was up to about 1 eV too narrow in ionic ones.", "Coordinates of k are in the reciprocal axes of the conventional cell."], "caution": "Some of these results are doubtful; see the notes after them.", "structure": {"cell": {"a": 13.636, "b": 4.059, "c": 11.194, "beta": 130.7}, "sites": [["Te", "4i", 0.1038, 0, 0.301], ["Te", "4i", 0.2261, 0, 0.658], ["Cl", "4i", 0.3298, 0, 0.9339], ["Cl", "4i", 0.4677, 0, 0.3171]], "relaxed_in": "r²SCAN+rVV10", "starting_structure": "a calculated one, made by putting other elements into a structure from the Materials Project or the Crystallography Open Database and relaxing it with the learned potential PET-OMat"}, "values": {"refractive_index_at_long_wavelengths": 3.07, "electronic_permittivity": 9.41, "refractive_index_at_589_nm": 3.75, "refractive_index_at_589_nm_by_polarisation": {"at 61° from c": 3.17, "at 20° from a": 3.94, "along b": 4.07}, "birefringence_at_long_wavelengths": 0.521, "birefringence_at_589_nm": 0.9, "abbe_number": null, "onset_of_direct_absorption_at_1_per_μm_eV": 2.05, "onset_above_band_gap_eV": 0.54, "onset_of_direct_absorption_at_10_per_μm_eV": 2.6, "direct_absorption_at_589_nm_per_μm": 1.3, "efficiency_of_an_ideal_solar_cell_0.5_μm_thick_by_direct_absorption_percent": 18.5}, "ground_state": {"method": "r²SCAN+rVV10", "program": "dft", "energy_above_hull_meV_per_atom": 29, "magnetic_order": "none"}, "notes_on_the_results": {"notes": ["Every transition is moved up by 0.46 eV, which makes the least direct gap 1.58 eV, as in HSE06. The band gap in HSE06 is 1.52 eV, and without phonons nothing is absorbed between the two.", "The transition across r²SCAN+rVV10's least direct gap, at the zone-boundary point k = (1, 0, −1), is forbidden or nearly so: its Kane energy 2|p|²/m is under 0.01 eV. The first transition at that point whose mean Kane energy is 1 eV or more lies 0.67 eV higher.", "Direct absorption that is under 1 per μm, but can still matter in a thick piece, begins at the least direct gap of 1.58 eV.", "Some polarisation reaches 1 per μm at 1.98 eV, and at 2.12 eV all of them do, a spread of 0.14 eV. The first polarisation lies along b and the last at 57° from c, 90° apart.", "Up to 9 eV, the mean ε₂, smoothed by 0.1 eV, has peaks of 22 at 3.8 eV and 3.1 at 7.9 eV.", "Light of 589 nm lies above the direct gap, so the index there is the real part of a complex one, which we haven't tested and which can change fast with the wavelength. The mean index rises by 0.7107 from 656 to 486 nm, for an Abbe number of 3.9, which doesn't count, since the crystal absorbs at or near those wavelengths.", "Sunlight (AM1.5G) offers 28.5 mA/cm² above the band gap of 1.52 eV, of which a film 500 nm thick on a mirror, with no reflection at its front, absorbs 16.7 by direct transitions. With only the radiative loss of a perfect absorber with that gap, a film's efficiency would be 18.5%.", "Spin–orbit coupling, which is left out, narrows the least direct gap by 0.05 eV, and may move the onsets by as much.", "The remaining notes are on the crystal's structure and ground state.", "Learned potentials relaxed some other structures of this formula and put them higher, and DFT didn't calculate them, so one may still be lower.", "At its size, the gap in r²SCAN+rVV10 is typically 20 to 40% too narrow, by our tests, and can be under half the real one."]}, "run_times": {"this_property": ["HSE06 single point with band energies (8 atoms, 81 k-points, bands at 6 k-points): 16 s on 16 vCPUs (AMD EPYC).", "r²SCAN+rVV10 single point with independent-particle optics (8 atoms, 81 k-points, 88 bands, k·p interpolation between the k-points): 75 s on 4 vCPUs (Intel Xeon).", "r²SCAN+rVV10 single point with independent-particle optics (8 atoms, 81 k-points, 1 k-point for the optics, 14 empty bands): 38 s on 4 vCPUs (Intel Xeon).", "Together these used 12 vCPU-minutes."]}}